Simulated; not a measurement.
{"formula": "FeAu5", "space_group": "C2/m", "property": "magnetocrystalline anisotropy and orbital moments", "method": {"name": "r²SCAN with spin–orbit coupling, in the projected form, by second variation, summed by tetrahedra", "program": "dft", "known_error": "On 20 ferromagnetic metals in our tests, given their measured structures and orders, it had the measured easy direction for 16 and the anisotropy constant within a factor of two for 10, but another order can reverse its sign. r²SCAN has no unique form for spins that can tilt. On 60 random magnets with small cells, in the DFT code but with smearing, older PAW data and coarser k-meshes, the spin–orbit part in its multicollinear form, which we trust less, differed from the projected form's by a median of 21%, and had the other sign for 6. In the projected form, second variation came within 10% of self-consistent runs for 56 of the 58 of those that had both."}, "notes": ["These values belong to the calculated collinear order, which may well not be the real one, and another order would have others.", "With so heavy an element, second variation can be a third off a self-consistent result.", "The anisotropy is for 0 K, and includes the dipolar energy. We haven't tested the orbital moments against measurements.", "An element's sites are numbered as they come in the structure.", "The remaining notes are on the crystal's structure and ground state.", "r²SCAN puts the magnetic metals Cr, Fe and Co too low in energy beside many of their compounds, so one that has been made can seem unstable, most of all where that element is among its competing phases.", "A non-collinear magnetic order, of which none was calculated, may be lower.", "r²SCAN can give a metal moments that are too large, or that the real one lacks, and can choose the wrong order."], "caution": "The crystal's structure or ground state is in some doubt; see the notes after the results.", "structure": {"cell": {"a": 9.047, "b": 4.004, "c": 5.927, "beta": 108.93}, "sites": [["Fe", "2a", 0, 0, 0], ["Au", "2c", 0, 0, 0.5], ["Au", "4i", 0.341, 0, 0.6779], ["Au", "4i", 0.3307, 0, 0.161]], "relaxed_in": "r²SCAN", "starting_structure": "a calculated one from the Alexandria database"}, "values": {"anisotropy_constant_MJ_per_m3": 0.53, "anisotropy_energy_meV_per_magnetic_atom": 0.34, "easy_axis": "[1 0.09 −0.33]", "hard_axis": "[0.35 −0.97 1]", "direction_is_clear_of_the_k_point_error": true, "orbital_moments_μB": {"spins along [1 0.09 −0.33]": {"Fe": 0.001, "Au3": 0.007}, "spins along [0.14 1 0.48]": {"Fe": 0.003, "Au3": 0.01}}}, "ground_state": {"method": "r²SCAN", "program": "dft", "energy_above_hull_meV_per_atom": 56, "magnetic_order": "antiferromagnetic"}, "notes_on_the_results": {"notes": ["In the calculated order, spins are opposed in all of the Fe–Fe pairs at 4.00 Å and in half at 4.95 Å. The real crystal's pattern can be another.", "Spin–orbit coupling is added to the collinear state by second variation. In r²SCAN the spin moments within atomic spheres are Fe ±3.33 μB.", "The easiest direction is [1 0.09 −0.33]. Spins along [0.14 1 0.48] cost 0.339 meV per magnetic atom more, and along [0.35 −0.97 1], the hardest, 1.121. The barrier between the first two is K = 0.53 MJ/m³, to within about 0.04 from the k-points and how they are summed. The order has less symmetry than the crystal, and this is for the domain whose spins are reversed by the shortest step along [110] and kept by that along [1 −1 0].", "In meV per magnetic atom, the energy along [0.14 1 0.48] less that along [1 0.09 −0.33] is made of +0.269 from spin–orbit coupling in second variation with smearing, +0.054 from removing the smearing and +0.015 from the dipolar fields between the atoms (without a sample's shape). Half the change in each element's spin–orbit energy is Fe +0.116, Au +0.190. That splits what two elements cause together equally between them, and would add up to the first part if second order were exact.", "Orbital moments are means over a site's atoms, projected on orthogonalised (Löwdin) atomic orbitals, in second variation, and positive where parallel to the atom's spin.", "The dipolar part is summed over the spin density of the run without spin–orbit coupling. It leaves out each atom's field on itself, taking an atom to be all the points that lie nearest to it.", "In its projected form, r²SCAN sees the spin density only along the direction that is being tested, so a tilt of the spins away from that direction has no exchange field.", "The finest k-mesh has 6,480 points. The directions' energies are summed on it by tetrahedra, which have no smearing but converge more slowly with the k-mesh. The density, the spin and orbital moments and the elements' shares have a Gaussian smearing of 0.1 eV. The PAW data and the cutoff, of 561 eV, are the defaults of the DFT code.", "The remaining notes are on the crystal's structure and ground state.", "The crystal's relaxation moved far from the starting structure.", "In its magnetic order, a distortion strains the crystal by up to 1.0% and shifts atoms by up to 0.01 Å, which is averaged out in the structure that is given."]}, "run_times": {"this_property": ["r²SCAN single point (12 atoms, 240 k-points, spin-polarised): 39 s on 16 vCPUs (Intel Xeon).", "NumPy and SciPy, dipolar sum over the spin density: 3 s on 16 vCPUs (Intel Xeon).", "r²SCAN single point with force-theorem magnetic anisotropy, continued from the converged state, 2 runs (12 atoms, 240 k-points, spin-polarised): 6.2 min (1,920-point k-mesh for the non-self-consistent bands) and 17 min (6,480-point k-mesh for the non-self-consistent bands) on 16 vCPUs (Intel Xeon).", "Together these used 6.4 vCPU-hours."]}}